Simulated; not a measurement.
{"formula": "Ti6GeN", "space_group": "R-3m", "property": "relaxed structure and formation energy", "method": {"name": "r²SCAN", "program": "dft", "known_error": "On alloys and other crystals with few anions or none in our tests, it missed measured formation enthalpies by 0.05 eV per atom and volumes by 1.5% on average. Its competing phases and elements may have used one too. Put on one zero, their energies agreed within 0.13 meV per atom in nine of ten, but about one magnetic run in fifty ended in another state."}, "notes": ["A learned potential took the relaxation's first steps, and DFT finished it. No distortion of lower symmetry was looked for, except any that an order of spins or orbitals brings, so the crystal may be unstable against one.", "The hull is built from a list of measured and predicted phases of these elements, in the same method. Most of those were relaxed by a learned potential and then loosely by DFT, which in a few left the potential's cell as it was.", "In our tests the cohesive energies of 22 transition metals missed by 0.4 eV per atom on average, and a compound carries its elements' errors in proportion.", "The states at the Fermi level are averaged over about 0.1 eV.", "The formation energy is relative to ω-Ti (lower in r²SCAN than its usual form), diamond Ge and N₂ molecules.", "Our list of phases has no other structure of this formula, so none was compared."], "values": {"formation_energy_eV_per_atom": -0.714, "energy_above_hull_meV_per_atom": 84, "cohesive_energy_eV_per_atom": 5.31, "band_gap_eV": 0.0, "states_at_fermi_level_per_eV_per_atom": 0.44, "unenhanced_sommerfeld_coefficient_mJ_per_K2_per_mol_of_atoms": 1.04, "density_g_per_cm3": 5.1, "volume_Å3_per_atom": 15.2, "magnetic_order": "none", "dimensions_of_bonding": 3, "is_polar": false, "nearest_neighbours_Å": {"Ti–N": 2.05, "Ti–Ge": 2.76}, "neighbours": {"Ti": "1 N at 2.05 Å, 11 Ti at 2.69 to 3.33 Å and 2 Ge at 2.76 and 2.97 Å", "Ge": "12 Ti (6 at 2.76 and 6 at 2.97 Å) [distorted icosahedron]", "N": "6 Ti at 2.05 Å [NTi₆ octahedron, angles 83 to 97°]"}, "lowest_mixture_of_other_formulas": [{"formula": "Ti2Ge", "space_group": "P-62m", "share_of_atoms": 0.375, "formation_energy_eV_per_atom": -0.67, "structure_is_from": "Alexandria"}, {"formula": "Ti2N", "space_group": "P4_2/mnm", "share_of_atoms": 0.375, "formation_energy_eV_per_atom": -1.458, "structure_is_from": "the Materials Project"}, {"formula": "Ti", "share_of_atoms": 0.25}], "energy_above_that_mixture_meV_per_atom": 84}, "structure": {"cell": {"a": 7.839, "c": 6.857}, "sites": [["Ti", "18h", 0.1299, 0.8701, 0.651], ["Ge", "3a", 0, 0, 0], ["N", "3b", 0, 0, 0.5]], "relaxed_in": "r²SCAN", "before_relaxation": {"source": "a calculated one from the Alexandria database", "space_group": "R-3m", "cell": {"a": 7.876, "c": 6.888}, "sites": [["Ti", "18h", 0.1298, 0.8702, 0.651], ["Ge", "3a", 0, 0, 0], ["N", "3b", 0, 0, 0.5]]}}, "notes_on_the_results": {"notes": ["No lower state came from starting with parallel spins."]}, "run_times": {"relaxation_and_ground_state": ["The learned potential PET-MAD, first guess at the structure, which DFT may not use (8 atoms): 16 s on 4 vCPUs (AMD EPYC).", "r²SCAN single point, 5 runs (8 atoms): from 7 s (100 k-points, spin-polarised) to 20 s (800 k-points) on 4 vCPUs, summing to 64 s.", "r²SCAN relaxation (8 atoms, 325 k-points, 6 steps): 8 s on 4 vCPUs (AMD EPYC 9R45).", "r²SCAN single point with band energies (8 atoms, 350 k-points, bands at 226 k-points): 32 s on 4 vCPUs (Intel Xeon Platinum 8488C).", "Together these used 8.0 vCPU-minutes."]}}